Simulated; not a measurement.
{"step": "C2H2* → CHC* + H*", "face": "Ir(211)", "about": "Part of a network of reactions for the thermal atomic layer deposition of Ir on itself. The slab was cut from the crystal at rev-vdW-DF2's lattice (a = 3.859 Å), and is 8.5 Å thick, with its lowest 50% of atoms held. It has (111) terraces three atoms wide, between (100) steps. In rev-vdW-DF2's tests of this slab with Cl, CO and an adatom, a finer k-mesh than the energies' moved an energy of adsorption by up to 0.008 eV (0.4%), a wider cell (where the site was the same) by 0.009 eV (0.5%), and more held layers by 0.02 eV (1.2%), where the percentages are of those energies' mean size.", "method": "Plane-wave PAW DFT in our DFT code. rev-vdW-DF2 made the structures and vibrations, from starts that learned potentials proposed, and r²SCAN+rVV10, optB88-vdW and RPBE are single points on those structures. optB88-vdW is close kin to rev-vdW-DF2, so their agreement shows little, and RPBE has no dispersion, so it binds large fragments too weakly. A star marks what is adsorbed. Each fragment is alone in its cell on a clean face, where a film that grows is crowded and rough. Energies are electronic, with no zero-point energy unless they say so. The slab is Ir72, with its lowest 36 atoms held, in a cell of 1.09 nm² by 25 Å, with a dipole correction. Its k-mesh is 2×2 shifted for structures and 3×3 shifted for energies, which are extrapolated from a Gaussian smearing of 0.2 eV. Each energy had a search for lower electronic states. rev-vdW-DF2's also tested for a magnet, and the other methods have spin only where it found one. Wavenumbers are with the slab held still, so by the reduced mass the stretch of a bond to one of its atoms is too low, by up to about half where that atom is much the lighter. Reactants and products are each at their lowest found, and apart, from runs that aren't among those timed here. Free molecules and solids were relaxed in rev-vdW-DF2 too, in cells and meshes of their own, and each method has one cutoff for them and the slab. Atoms count as bonded within 1.22 times the sum of their covalent radii plus 0.1 Å, and hollows of different stacking aren't told apart.", "search": "The learned potential PET-MAD began 18 scans and 40 guesses with the bonds half made, and refined the lowest, which it also tried at 24 other places. Another learned potential climbed from 32 copies of the lowest tops. DFT tried 1 of the lowest paths, and a lower one may exist. Moves between sites and conformers are taken to be faster than the step. One calculator jumped between all these structures, which is the likely cause of any warning on its trajectory's energy.", "known_errors": ["Against 15 barriers of small molecules on Ru, Rh, Ir and NiAl, derived from measurements (three are those of functionals that match molecular beams, one of them RPBE), the mean absolute error was 0.41 eV (46% of the mean size) in rev-vdW-DF2, 0.50 (55%) in r²SCAN+rVV10, 0.35 (39%) in optB88-vdW and 0.16 (18%) in RPBE. On average rev-vdW-DF2 put the 7 from the gas 0.56 eV (77%) too low, the 5 splittings on the surface 0.29 eV (31%) too low and the 3 recombinations 0.28 eV (22%) too high. In rev-vdW-DF2, 29 differences between them of over 0.2 eV (0.87 on average) were 58% off, and 86% had the right sign. So rev-vdW-DF2 missed our pass mark (0.2 eV and 25%, with differences under 50% off and 85% right in sign). RPBE met it. Trends between faces are barely tested. No measured case had a halogen, a precursor or a large ligand, or was on Mo or a silicide.", "A random 162 steps were searched again on PET-MAD alone, about three times as hard and from another seed. In rev-vdW-DF2 its top was over 0.1 eV lower (about 14% of a typical barrier) in 24, and that much higher in 11. Only 10 of the lower ones were converged saddles that lead to the products, and those were at most 0.5 eV lower.", "As a test of the program alone, VASP made r²SCAN+rVV10 single points on the same structures for 1099 steps of smaller fragments without spin. Its barriers differed from our DFT code's by a mean 0.004 eV (0.6% of their mean size), and by at most 0.03."], "outcome": "The top is a saddle that was converged on DFT's forces, with a negative curvature along its mode. DFT relaxations from its two sides gave the structures before and after it. Those could stop at 0.05 eV/Å, so either may be a shelf and no true minimum.", "top_above_the_reactants_eV": {"rev-vdW-DF2": 0.5, "r²SCAN+rVV10": 0.5, "optB88-vdW": 0.58, "RPBE": 0.49, "range": "0.09 eV, 17% of their mean size (0.08 eV without RPBE)"}, "top_above_the_free_molecule_eV": {"rev-vdW-DF2": -2.92, "r²SCAN+rVV10": -3.32, "optB88-vdW": -2.64, "RPBE": -2.07, "range": "1.25 eV, 46% of their mean size (0.68 eV without RPBE)", "signs": "agree"}, "reaction_energy_eV": {"rev-vdW-DF2": -0.36, "r²SCAN+rVV10": -0.43, "optB88-vdW": -0.29, "RPBE": -0.38, "range": "0.14 eV, 38% of their mean size (0.14 eV without RPBE)", "signs": "agree"}, "rates": {"about": "By transition-state theory, at kT/h over the highest in free energy of the top and the two sides, with no tunnelling, diffusion or count of equivalent paths. Where two fragments meet, a constant is per site, and is to be multiplied by both coverages. The adsorbate's atoms vibrate harmonically on a rigid slab, with imaginary modes and those under 50 cm⁻¹ raised to that, which understates the entropy of what is loosely bound.", "°C": [200, 300, 400], "forward": {"rev-vdW-DF2_zero_point_change_to_the_top_eV": -0.16, "rev-vdW-DF2_prefactor_over_the_top_at_300_°C_per_s": "1.2e+13", "log10_rate_constant_per_s": {"rev-vdW-DF2": [9.3, 10.0, 10.6], "r²SCAN+rVV10": [9.4, 10.1, 10.6], "optB88-vdW": [8.5, 9.4, 10.0], "RPBE": [9.4, 10.1, 10.6], "range": [0.9, 0.7, 0.6], "range_without_RPBE": [0.9, 0.7, 0.6]}}, "backward": {"rev-vdW-DF2_zero_point_change_to_the_top_eV": -0.02, "rev-vdW-DF2_prefactor_over_the_top_at_300_°C_per_s": "8.9e+12", "log10_rate_constant_per_s": {"rev-vdW-DF2": [3.9, 5.5, 6.6], "r²SCAN+rVV10": [3.3, 5.0, 6.2], "optB88-vdW": [3.9, 5.5, 6.6], "RPBE": [3.8, 5.4, 6.6], "range": [0.6, 0.5, 0.4], "range_without_RPBE": [0.6, 0.5, 0.4]}}, "from_the_gas": {"about": "Of an ideal gas that is trapped at every collision, and then either leaves or takes this step, on 15 sites a nm².", "collisions_per_site_and_s_at_10_Pa": [16000.0, 14000.0, 13000.0], "log10_chance_per_collision": {"rev-vdW-DF2": [0.0, 0.0, 0.0], "r²SCAN+rVV10": [0.0, 0.0, 0.0], "optB88-vdW": [0.0, 0.0, 0.0], "RPBE": [0.0, 0.0, 0.0], "range": [0.0, 0.0, 0.0], "range_without_RPBE": [0.0, 0.0, 0.0]}}}, "in_rev-vdW-DF2": {"apart": {"C2H2*": "C to 2 Ir (×2)", "CHC*": "C to 3 Ir; C to 2 Ir", "H*": "H to 2 Ir"}, "along_the_path": {"before": {"eV_against_the_top_on_the_structures_mesh": -0.23, "parting_C3–H4_Å": 1.14, "bonded": "C to 2 Ir; C to 3 Ir"}, "top": {"eV_against_the_top_on_the_structures_mesh": 0.0, "parting_C3–H4_Å": 1.5, "bonded": "C to 2 Ir; C to 3 Ir; H to 1 Ir"}, "after": {"eV_against_the_top_on_the_structures_mesh": -0.49, "parting_C3–H4_Å": 2.46, "bonded": "C to 2 Ir; C to 3 Ir; H to 1 Ir"}}, "at_the_top": {"bonds_to_the_slab_Å": {"C1–Ir(s)": [2.12, 2.12], "C3–Ir(s)": [2.04, 2.04, 2.14], "H4–Ir(s)": [1.69]}, "own_bonds_Å": {"C1–H2": 1.1, "C1–C3": 1.45}, "bader_charge_e": -0.47, "bader_charges_e": {"C1": -0.23, "H2": 0.08, "C3": -0.34, "H4": 0.01}, "work_function_eV": {"clean": 5.53, "with_it": 5.24}, "d_band_centre_of_the_bonded_atoms_when_clean_eV": -2.1, "largest_move_of_a_slab_atom_Å": 0.2, "wavenumbers_cm-1": "779i 351 378 439 489 516 602 731 1050 1087 1857 2994", "structure_Å": "C1 0.00 0.00 0.99; H2 0.06 0.08 2.08; C3 0.74 0.90 0.12; H4 1.53 1.87 0.96; Ir(s) 0.20 -1.88 0.05; Ir(s) -1.89 -0.18 0.05; Ir(s) -0.47 1.65 -1.35; Ir(s) 1.71 -0.14 -1.35; Ir(s) 2.02 2.48 -0.53"}}, "notes": ["No barrier was sought between the gas and its adsorbed state."], "run_times": ["a search for a fragment's poses with the learned potential PET-MAD (76 atoms): 126 s on 16 vCPUs (AMD EPYC).", "a search for a step's saddles with the learned potential PET-MAD (76 atoms): 543 s on 16 vCPUs (Intel Xeon).", "rev-vdW-DF2 search for a saddle and its ends in our DFT code, with the learned potential PET-MAD choosing the steps (76 atoms): 331 s on 16 vCPUs (AMD EPYC).", "rev-vdW-DF2 relaxation of a slab in our DFT code (72 atoms): 37 s on 16 vCPUs (AMD EPYC).", "rev-vdW-DF2 single point on a slab in our DFT code, with a search for lower electronic states, 3 runs (72 to 76 atoms): 23 to 460 s each on 16 vCPUs (AMD EPYC).", "r²SCAN+rVV10 single point on a slab in our DFT code, with a search for lower electronic states, 2 runs (72 to 76 atoms): 120 to 670 s each on 16 vCPUs (AMD EPYC, Intel Xeon).", "optB88-vdW single point on a slab in our DFT code, with a search for lower electronic states, 2 runs (72 to 76 atoms): 48 to 59 s each on 16 vCPUs (AMD EPYC).", "RPBE single point on a slab in our DFT code, with a search for lower electronic states, 2 runs (72 to 76 atoms): 37 to 234 s each on 16 vCPUs (AMD EPYC, Intel Xeon).", "searches for saddles and their ends with a learned potential, and not DFT (76 atoms): 18 s on one shared H100.", "rev-vdW-DF2 force constants of an adsorbate by finite differences in our DFT code (76 atoms): 366 s on 16 vCPUs (AMD EPYC)."]}